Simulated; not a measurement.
{"formula": "Cs4CaU3O12", "space_group": "Im-3m", "property": "orbital make-up of the electronic states", "method": {"name": "r²SCAN, with Löwdin's projections of the states", "program": "our DFT code", "known_error": "In our tests on 61 crystals, our DFT code and VASP agreed within 0.05 eV on a centre and 1 point on a share nine times in ten, but another choice of orbitals often changes a share by 10 to 60% of itself, and typically moves a centre by 0.1 eV, or by 0.3 for an early metal's d and 0.7 for a metal's p."}, "notes": ["Our DFT code projects the states on free atoms' orbitals, made orthogonal by Löwdin's method, and our own script averages over energy, so counts and shares are approximate.", "A shell's centre is the mean energy of the middle 80% of its filled states, over all its element's atoms, and its marks are the means around their 10% and 90% points. Its count includes its share of the bonds, so a formally empty shell has one too.", "What a shell has below the lowest energy that is counted, as in the 2s bands of N, O and F, is left out, so its count can be short.", "Energies are from the valence-band top, and states are counted down to −12 eV, or −17 for Cs 5p. A shell may have gaps between its marks, so its centre is a mean and needn't be a level. Weight in a distant band can pull a mark far out, and the centre too.", "In reality the 5f states of U are much changed by spin–orbit coupling and by correlation, which are left out, so their figures are only a rough guide.", "The shares of the highest filled and the lowest empty state are means over any states that are degenerate with them. Those within 0.3 eV can differ, since a flatter band nearby can outweigh that state.", "The rest of the states lies in shells that aren't named, such as most elements' outer s, or in no orbital, as between the atoms. Most metals' empty p shells aren't projected on, so their neighbours' counts and shares take in part of that weight.", "The empty d shell of Ca is projected on for the shares, and not for the counts.", "The empty d shell of Cs isn't projected on, so the other atoms' shares take in part of that weight.", "The d shells of Ca and U are wide enough to take in part of the neighbours' states, so their weight in the filled states can be too high.", "These states are calculated without spin–orbit coupling, which would split Cs 5p.", "The remaining notes are on the crystal's structure and ground state.", "Where empty 5f levels set the gap, that in r²SCAN can be far narrower than a hybrid functional's, and we haven't tested it against measurement.", "With spin–orbit coupling a gap in r²SCAN is usually too narrow, so it needn't be nearer the real one than the gap without."], "values": {"filled_shells": {"Cs 5p": {"electrons_per_atom": 5.9, "centre_eV": -6.22, "lower_mark_eV": -6.6, "upper_mark_eV": -4.0}, "U 6d": {"electrons_per_atom": 1.7, "centre_eV": -3.02, "lower_mark_eV": -6.1, "upper_mark_eV": -1.6}, "U 5f": {"electrons_per_atom": 2.5, "centre_eV": -1.76, "lower_mark_eV": -2.6, "upper_mark_eV": -0.8}, "O 2p": {"electrons_per_atom": 4.7, "centre_eV": -1.85, "lower_mark_eV": -3.5, "upper_mark_eV": -0.4}}, "shares_within_0.3_eV_of_the_valence_band_top_percent": {"O 2p": 86, "U 5f": 5, "Ca 3d": 1, "the rest": 8}, "shares_within_0.3_eV_of_the_conduction_band_bottom_percent": {"U 5f": 99, "the rest": 1}, "shares_of_the_highest_filled_state_percent": {"O 2p": 83, "U 5f": 4, "the rest": 12}, "shares_of_the_lowest_empty_state_percent": {"U 5f": 100}}, "structure": {"cell": {"a": 8.823}, "sites": [["Cs", "8c", 0.25, 0.25, 0.25], ["Ca", "2a", 0, 0, 0], ["U", "6b", 0, 0.5, 0.5], ["O", "12d", 0.25, 0, 0.5], ["O", "12e", 0.2793, 0, 0]], "relaxed_in": "r²SCAN", "starting_structure": "a calculated one from the Alexandria database"}, "ground_state": {"method": "r²SCAN", "program": "our DFT code", "energy_above_hull_meV_per_atom": 37, "magnetic_order": "none"}, "notes_on_the_results": {"notes": ["The highest energy at which Cs 5p holds most of the states is −5.86 eV, and the next band begins 1.95 eV above that."]}, "run_times": {"this_property": ["Our DFT code, r²SCAN single point with density of states, 2 runs (20 atoms, 4×4×4 k-mesh, 9×9×9 k-mesh for the density of states): 11 to 18 s each on 16 vCPUs.", "Of these, the runs added for the analysis of the shells (methods run: r²SCAN) used 4.8 vCPU-minutes.", "Of these, the runs added for the analysis of the band edges (methods run: r²SCAN) used 2.9 vCPU-minutes.", "A calculation may also rest on runs that weren't added for it."]}}